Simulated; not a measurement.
{"formula": "Li2CoSi2O6", "space_group": "Fdd2", "property": "altermagnetism and spin splitting", "method": {"name": "r²SCAN+U (U = 2.3 eV on Co)", "program": "dft", "known_error": "Its classing of a given order agreed with a second analysis for all 137 antiferromagnets in our tests, so it is as sure as the calculated order and structure."}, "notes": ["The remaining notes are on the crystal's structure and ground state.", "In our tests on oxides, the gap in r²SCAN with a U missed measured ones by 0.5 eV on average, and was about as often too wide as too narrow.", "r²SCAN+U can choose the wrong magnetic order, or give one to a crystal that really has none."], "caution": "The crystal's structure or ground state is in some doubt; see the notes after the results.", "values": {"is_altermagnet": false, "largest_spin_moment_within_a_sphere_μB": 2.5, "best_other_order_less_best_altermagnet_meV_per_magnetic_atom": -1.6}, "structure": {"cell": {"a": 7.211, "b": 19.175, "c": 7.156}, "sites": [["Li", "16b", 0.0194, 0.1668, 0], ["Co", "8a", 0, 0, 0.0025], ["Si", "16b", 0.0654, 0.3321, 0.9312], ["O", "16b", 0.0226, 0.2436, 0.3986], ["O", "16b", 0.0249, 0.0843, 0.8396], ["O", "16b", 0.1034, 0.1118, 0.48]], "relaxed_in": "r²SCAN+U (U = 2.3 eV on Co)", "starting_structure": "a calculated one from the Materials Project"}, "ground_state": {"method": "r²SCAN+U", "program": "dft", "energy_above_hull_meV_per_atom": 11, "magnetic_order": "antiferromagnetic"}, "notes_on_the_results": {"notes": ["In the calculated order, spins are opposed in all of the Co–Co pairs at 5.08 Å and in half at 5.42 Å. The real crystal's pattern can be another.", "It isn't an altermagnet, since a translation takes one spin's atoms to the other's, which makes the two spins' bands the same at every k-point. Of the orders that were searched, the best altermagnet lies 1.6 meV per Co higher. That compares the best order of each sort on the structure and k-points of the search's rougher runs, and so leaves out what each gains by relaxing.", "The remaining notes are on the crystal's structure and ground state.", "Learned potentials relaxed some other structures of this formula and put them higher, and DFT didn't calculate them, so one may still be lower."]}}